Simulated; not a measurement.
{"series": "Mn in place of In at the dislocations of InP", "what_changes": "the dislocation", "about": "These values are gathered from the members' own records, and the series may have further members that aren't given here. A pair of members is compared in the methods that have both. The methods disagree on it if two put it in opposite orders, each by more than any stated margin, and it's otherwise too close to tell if one is within that margin. Signs are counted likewise. A percentage is null where the mean size is within the margin. Agreement between methods doesn't show that they're right.", "quantities": [{"quantity": "the binding energy at the best place found, with the Fermi level at mid-gap unless a note says otherwise, in eV (positive for attraction)", "methods_and_checks": ["Plane-wave PAW DFT, on periodic arrays of dislocations 1 to 4 nm apart. r²SCAN relaxed the structures, and the other methods are single points. This kind of calculation missed its small check against measurements. In Si, r²SCAN binds neutral O 44% and neutral B 90% more strongly than measured, and neutral Au 53% more weakly, though measurements average over sites. A weaker check of sites, mostly against images of nitride alloys, passed with 9 of 10: in eight cases in GaN, AlN and diamond (four from one experiment) r²SCAN puts the solute on the observed side of the core, as its size alone would, and in GaN it picks the dislocation that gathers more Al, but not the one that gathers more Mg. Binding energies in other hosts, and the charge levels, are unchecked."], "members": [{"member": "30° Shockley partial (In core)", "note": "Its charge is +1 at the core and −1 in the perfect crystal. Its Fermi level is 65% of the way up the gap. Its record lists doubts.", "r²SCAN": 0.4, "HSE06": 0.57}, {"member": "30° Shockley partial (P core)", "note": "Its charge is −1 at the core and −1 in the perfect crystal. Its record lists doubts."}, {"member": "90° Shockley partial (In core; double period)", "note": "Its charge is +1 at the core and −1 in the perfect crystal. Its Fermi level is 64% of the way up the gap. Its record lists doubts.", "r²SCAN": 0.3, "HSE06": 0.5}, {"member": "90° Shockley partial (P core; double period)", "note": "Its charge is −1 at the core and −1 in the perfect crystal. Its record lists doubts."}, {"member": "perfect 60° dislocation (In core)", "note": "Its charge is −1 at the core and −1 in the perfect crystal. Its record lists doubts.", "r²SCAN": 0.26, "HSE06": 0.34}, {"member": "perfect 60° dislocation (P core)", "note": "Its charge is +1 at the core and −1 in the perfect crystal. Its Fermi level is 63% of the way up the gap. Its record lists doubts.", "r²SCAN": 0.34, "dielectric-dependent r²SCAN hybrid": 0.29}, {"member": "Lomer edge dislocation (In core)", "note": "Its charge is +1 at the core and −1 in the perfect crystal. The main value in HSE06 and the dielectric-dependent r²SCAN hybrid is for another structure at the core, which was relaxed with 5 μB, while r²SCAN's has 3. Its record lists other doubts.", "dielectric-dependent r²SCAN hybrid": 0.04}, {"member": "Lomer edge dislocation (P core)", "note": "Its charge is −1 at the core and −1 in the perfect crystal. Its record lists doubts.", "dielectric-dependent r²SCAN hybrid": 0.5}, {"member": "perfect screw dislocation (glide set)", "note": "Its charge is +1 at the core and −1 in the perfect crystal.", "r²SCAN": 0.23, "HSE06": 0.57}]}]}